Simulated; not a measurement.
{"property": "binding of a point defect to a dislocation", "host": "Si", "host_structure": "diamond-cubic", "dislocation": "perfect screw dislocation", "burgers_vector": "1/2⟨110⟩, 3.85 Å long", "line": "⟨110⟩", "form": "glide set, reconstructed with a double period, which in r²SCAN lies 0.08 eV/Å above the lowest form found", "defect": "O in place of Si", "series": ["Substitutes for Si, and its vacancy, at the perfect screw dislocation (glide set) in Si, by defect", "O in place of Si at the dislocations of Si, by dislocation", "Substitutional O at the perfect screw dislocation (glide set) in diamond-cubic elements, by host"], "definition": "The defect's energy in the perfect crystal less that at its best place found at the core, each over the same cell without it, so that a positive value means attraction. The defect is defined by the atoms added and removed, and may take any shape. The main value has the Fermi level at the middle of each method's own gap, and on each side the charge that HSE06 makes stable there, among those found. The cores' own bands keep their filling.", "cell": "A periodic cell of 576 atoms, 15.4 Å long along the line, has two straight dislocations of opposite sign. Each lies 19 Å from the nearest other, and the cell was strained to cancel its mean stress, except along the line. They were begun undissociated, and the cell is too small for widely split partials. One dislocation takes the defect.", "method": "Plane-wave PAW DFT in our DFT code, at 0 K, with no vibrations or spin–orbit coupling. Every run has a cutoff of 330 eV (the middle of its fade, and below the program's default for many elements) and Gaussian smearing of 0.01 eV. r²SCAN relaxed the structures, at its own lattice. The values in HSE06 and a dielectric-dependent r²SCAN hybrid (8.5% exact exchange, which is 1/ε∞ in r²SCAN) are single points on those. Each supercell's energy follows our DFT code's search for lower electronic states, magnetic ones included. The reference is a perfect supercell of 576 atoms with the same length along the line. Forces are under 0.02 eV/Å, at the k-point (¼, ¼, ¼). Charged cells have Kumagai and Oba's correction, with r²SCAN's static permittivity (a mean of 11.7), and the two cells are aligned by the potential at the atoms farthest from the cores. A charge counts only where our own test finds its carriers bound to the defect, and not spread through the cell or along a core. A carrier that only a hybrid's own relaxation would trap is missed.", "search": "At the core the learned potential PET-MAD made 63 relaxations, from unlike sites and from random leaps. At each charge of the main search another learned potential relaxed 43 starts. DFT relaxed 9 structures: the lowest of those and some sites picked for their strain or bonding, and at other charges its own lowest. The perfect crystal was searched likewise, with 16 in DFT.", "known_errors": "This kind of calculation missed its small check against measurements. In Si, r²SCAN binds neutral O 44% and neutral B 90% more strongly than measured, and neutral Au 53% more weakly, though measurements average over sites. A weaker check of sites, mostly against images of nitride alloys, passed with 9 of 10: in eight cases in GaN, AlN and diamond (four from one experiment) r²SCAN puts the solute on the observed side of the core, as its size alone would, and in GaN it picks the dislocation that gathers more Al, but not the one that gathers more Mg. Binding energies in other hosts, and the charge levels, are unchecked. In 15 repeats, a cell with 1.8 times the atoms changed r²SCAN's binding by 0.025 eV (3%) on average, and by up to 0.08 eV (20%) for a charged dopant in GaAs. In 5, a longer line changed it by 0.016 eV (1%) on average. In 29 random cases, two searches from different seeds, one twice as wide and neither with exchanges of atoms, gave main values within 0.05 eV in 25. For a vacancy and an interstitial in SiC they differed by 0.6 and 0.7 eV (19 and 66%). In 6 cases the energy at some charge differed by over 0.1 eV, so the other charges and the levels are less sure. On 67 bindings in 14 semiconductors, r²SCAN in VASP differed by 0.024 eV (2%) on average, and at most by 0.18 eV (43%), for Cu in InP. That leaves out five in which VASP ended in another spin state, and those in which it gave no value. In 58 tests of r²SCAN, PBEsol and RPBE on small cells, these settings gave forces within 0.5% of those at 600 eV with the default cores.", "charge": {"at_the_core": 0, "in_the_perfect_crystal": 0}, "binding_energy_eV": {"r²SCAN": 2.29, "HSE06": 2.42, "dielectric-dependent r²SCAN hybrid": 2.39}, "agreement": "All find attraction. They span 0.13 eV, or 5% of their mean size.", "by_charge": {"+2": {"r²SCAN at the core": "leaves holes in a band", "r²SCAN in the perfect crystal": "leaves holes in a band"}, "+1": {"r²SCAN at the core": "not calculated", "r²SCAN in the perfect crystal": "2 Si at 1.70 Å, 1.0 μB, and metastable, as freeing carriers to a band gains 0.12 eV"}, "0": {"r²SCAN at the core": "2 Si at 1.68 Å, 0.0 μB", "r²SCAN in the perfect crystal": "2 Si at 1.69 Å, 0.0 μB", "binding_eV": {"r²SCAN": 2.29, "HSE06": 2.42}}, "−1": {"r²SCAN at the core": "not calculated", "r²SCAN in the perfect crystal": "2 Si at 1.67 Å, 1.0 μB"}}, "charge_levels": {"about": "Transitions between the charges that count, in eV above the perfect crystal's valence edge, so with no shallow, hydrogen-like ones. HSE06 has only the charges that r²SCAN makes stable, or nearly so, in or near its gap, at the core or in the crystal. The core's are given only within the window in which the clean core stays neutral, as judged by the clean array's bands and by opening a bond to trap two carriers.", "r²SCAN": {"crystal's_gap": 0.77, "in_the_perfect_crystal": {"0/−1": 0.64}, "window": [0.21, 0.57], "at_the_core": "none found", "binding_eV_with_the_Fermi_level_at_the_window's_ends": [2.29, 2.29]}, "HSE06": {"crystal's_gap": 1.15, "in_the_perfect_crystal": {"+1/0": 0.06, "0/−1": 0.91}, "window": [0.22, 0.95], "at_the_core": "none found", "binding_eV_with_the_Fermi_level_at_the_window's_ends": [2.42, 2.38]}}, "by_place": {"about": "r²SCAN's binding at each unlike place that it relaxed, with the charge 0 there and in the perfect crystal.", "columns": ["x from the core's middle (Å)", "y", "the clean site's volume (% over the crystal's)", "nearest atoms", "binding (eV)"], "rows": [[-3.1, -1.0, 4.8, "2 Si at 1.68 Å", 2.29], [0.2, -3.2, 4.9, "2 Si at 1.68 Å", 2.21], [1.0, -0.1, 4.7, "2 Si at 1.68 Å", 1.6], [0.4, -1.0, 4.5, "2 Si at 1.68–1.69 Å", 1.56], [1.4, -3.1, 4.9, "2 Si at 1.67–1.75 Å", 0.71], [-4.4, 0.0, -3.7, "2 Si at 1.69 Å", 0.69], [10.1, 8.4, 0.1, "2 Si at 1.68–1.69 Å", 0.13, "between the dislocations"]]}, "structures_in_r²SCAN": {"about": "Of the main states. Atoms are given in Å from the guest, with z along the line, and at the core y normal to {111}. The crystal's nearest neighbours are 2.36 Å apart. A Löwdin charge depends on its basis, and suits only a comparison of the two places.", "clean_core": {"period_ang": 7.7, "in_7.70_ang_of_line": {"rings_of_3_4_5_or_7_atoms": {"5": 4, "7": 8}, "atoms_without_their_four_usual_neighbours": {}}, "shortest_and_longest_bonds_ang": {"Si–Si": [2.29, 2.52]}, "least_and_greatest_bond_angle_deg": [92, 126]}, "at_the_core": {"ang_from_the_core's_middle": 3.2, "clean_site's_Voronoi_volume_percent_over_the_crystal's": 4.8, "clean_site's_neighbours": {"Si": 4}, "electron's_potential_energy_at_the_clean_site_over_the_far_atoms'_eV": -0.12, "nearest_atoms": "2 Si at 1.68 Å", "ang_off_its_site": 1.23, "host_atoms_that_moved_over_0.3_bonds": 0, "Lowdin_charge_e": -0.78, "moment_added_to_the_cell_muB": 0.0, "atoms": ["O 0.00 0.00 0.00", "Si 0.24 -1.65 -0.12", "Si -0.81 1.07 1.01", "Si 0.15 0.56 3.10", "Si -1.91 -2.57 -0.41", "Si -0.56 1.58 -2.87", "Si -3.10 0.55 1.11", "Si 1.96 1.60 -2.19", "Si 1.43 -2.35 -2.02", "Si 1.48 -2.57 1.78", "Si -0.85 3.50 0.53", "Si 3.60 0.50 -0.68", "Si -3.06 -1.79 1.45", "Si -2.83 0.66 -2.66", "Si 0.36 -1.76 3.61", "Si -2.95 -1.71 -2.40"]}, "in_the_perfect_crystal": {"nearest_atoms": "2 Si at 1.69 Å", "ang_off_its_site": 1.08, "host_atoms_that_moved_over_0.3_bonds": 0, "Lowdin_charge_e": -0.78, "moment_added_to_the_cell_muB": 0.0, "relaxation_volume_from_the_cell's_pressure_ang3": -14.3, "atoms": ["O 0.00 0.00 0.00", "Si -1.59 -0.26 0.50", "Si 1.23 -0.26 -1.13", "Si 1.50 0.16 2.60", "Si 0.58 2.78 1.02", "Si 0.40 0.60 -3.14", "Si -1.79 -2.58 0.71", "Si 1.52 -2.58 -1.20", "Si -2.92 0.60 -1.24", "Si -0.69 -3.38 -1.20", "Si -1.82 -0.18 -3.17", "Si -2.68 0.61 2.53", "Si 3.54 0.61 -1.04", "Si -0.58 3.59 -0.99", "Si 1.50 -2.30 2.59"]}}, "run_times": ["r²SCAN relaxation of the host alone in the dipole's cell, with a search for lower electronic states, in our DFT code (576 atoms): 301 s on 32 vCPUs (AMD EPYC).", "a search of a defect's sites and shapes, with the learned potential PET-MAD, 2 runs (576 atoms): 204 to 400 s each on 16 vCPUs (AMD EPYC, Intel Xeon).", "r²SCAN relaxation of the defect in the dipole's cell, with a search for lower electronic states, in our DFT code, 9 runs (576 atoms): 28 to 130 s each on one H100.", "relaxations with a learned potential, and not DFT, 8 runs (576 atoms): 4 to 11 s each on one shared H100.", "r²SCAN relaxation of the host after the guest has left, in the dipole's cell, with a search for lower electronic states, in our DFT code, 2 runs (576 atoms): 26 to 34 s each on one H100.", "HSE06 single point of the defect in the dipole's cell, with a search for lower electronic states, in our DFT code (576 atoms): 51 s on one H100.", "HSE06 single point of the host alone in the dipole's cell, with a search for lower electronic states, in our DFT code (576 atoms): 44 s on one H200.", "r²SCAN relaxation of carriers that the clean core traps, in the dipole's cell, with a search for lower electronic states, in our DFT code, 2 runs (576 atoms): 362 to 719 s each on 32 vCPUs (AMD EPYC).", "dielectric-dependent r²SCAN hybrid single point of the defect in the dipole's cell, with a search for lower electronic states, in our DFT code (576 atoms): 69 s on one H100.", "dielectric-dependent r²SCAN hybrid single point of the host alone in the dipole's cell, with a search for lower electronic states, in our DFT code (576 atoms): 59 s on one H200.", "r²SCAN relaxation of the host alone in the perfect supercell, with a search for lower electronic states, in our DFT code (576 atoms): 321 s on 32 vCPUs (AMD EPYC).", "r²SCAN relaxation of the defect in the perfect supercell, with a search for lower electronic states, in our DFT code, 16 runs (576 atoms): 36 to 140 s each on one H100.", "HSE06 single point of the defect in the perfect supercell, with a search for lower electronic states, in our DFT code, 3 runs (576 atoms): 51 to 57 s each on one H100.", "HSE06 single point of the host alone in the perfect supercell, with a search for lower electronic states, in our DFT code (576 atoms): 47 s on one H100.", "dielectric-dependent r²SCAN hybrid single point of the defect in the perfect supercell, with a search for lower electronic states, in our DFT code (576 atoms): 66 s on one H100.", "dielectric-dependent r²SCAN hybrid single point of the host alone in the perfect supercell, with a search for lower electronic states, in our DFT code (576 atoms): 56 s on one H200."]}